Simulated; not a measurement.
{"formula": "RuGa", "space_group": "Pm-3m", "property": "relaxed structure and ground state", "method": {"name": "rev-vdW-DF2", "program": "VASP 6.6.1", "in_general": "The crystal is relaxed with density functional theory in VASP, a plane-wave PAW code, using rev-vdW-DF2, a nonlocal van der Waals functional, with spin. DFT starts from a learned potential's guess (PET-MAD or PET-OMat) where that lies near the starting structure, and from the starting structure too where the guess goes far. A few collinear magnetic orders are tried wherever a moment survives, and the relaxation keeps the starting symmetry unless such an order lowers it. All this is at 0 K, for perfectly ordered crystals, without zero-point energy, spin–orbit coupling or a Hubbard U. VASP gives the energies, forces and stresses, and our own optimiser moves the atoms and the cell, with the stress corrected for the finite cutoff."}, "structure": {"cell": {"a": 3.014}, "sites": [["Ru", "1a", 0, 0, 0], ["Ga", "1b", 0.5, 0.5, 0.5]], "relaxed_in": "rev-vdW-DF2", "starting_structure": "a measured one from the Crystallography Open Database", "before_relaxation": {"space_group": "Pm-3m", "cell": {"a": 3.01}, "sites": [["Ru", "1a", 0, 0, 0], ["Ga", "1b", 0.5, 0.5, 0.5]]}}, "values": {"volume_Å3_per_atom": 13.68, "density_g_per_cm3": 10.36, "formation_energy_eV_per_atom": -0.243, "band_gap_eV": 0.0, "magnetic_order": "none"}, "measured": ["Measured at an unlisted temperature: a = 3.010 Å (Monatshefte für Chemie 94, 838, 1963; COD 1523920). The relaxed volume is 0.4% larger."], "notes_on_the_results": {"notes": ["Relaxed RuGa: space group Pm-3m, 2 atoms in the primitive cell, 13.68 Å³ per atom, 10.36 g/cm³", "Neighbours: Ru has 8 Ga at 2.61 Å and 6 Ru at 3.01 Å. Ga has 8 Ru at 2.61 Å and 6 Ga at 3.01 Å.", "Formation energy: −0.243 eV per atom, from hcp Ru (space group P6_3/mmc) and α-Ga (space group Cmce).", "Magnetism: no moments. No lower state came from starting with parallel or opposed spins.", "Band gap (rev-vdW-DF2): none, so it is a metal. The density of states at the Fermi level, averaged over about 0.1 eV, is 0.95 per eV per atom."]}, "run_times": {"this_calculation": ["VASP, rev-vdW-DF2 single point, 7 runs (light settings): from 13 s (2 atoms, 256 k-points, spin-polarised) to 55 s (4 atoms, 1,024 k-points, spin-polarised) on 16 vCPUs, summing to 4.2 min.", "The learned potential PET-OMat, finite-difference Hessian to precondition DFT's relaxation, 2 runs (2 atoms): 9 to 10 s each on 4 vCPUs (AMD EPYC).", "VASP, rev-vdW-DF2 relaxation, 2 runs (2 atoms, 3 steps): 54 s (13×13×13 k-mesh) and 63 s (4,000 k-points) on 16 vCPUs (AMD EPYC).", "VASP, rev-vdW-DF2 single point with band energies (2 atoms, 1,458 k-points, bands at 146 k-points): 28 s on 16 vCPUs (AMD EPYC).", "Together these used 1.8 vCPU-hours."]}}